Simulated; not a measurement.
{"material": "ScIr₂ on SiGe(001)", "family": "metallic compounds on silicon and germanium", "design": {"semiconductor": "SiGe", "face": "(001)", "contact": "ScIr2"}, "name": "ScIr₂ on SiGe(001)", "semiconductor": "SiGe", "semiconductor_face": "(001)", "contact": "ScIr2", "contact_structure": "relaxed from COD 2310175", "contact_space_group": "Fd-3m", "spin": "none, so any magnetic order is left out", "terminating_element": null, "segregated_element": null, "method": "Periodic cells of alternating semiconductor and contact, each with two interfaces and its own orientation of the contact, which takes the strain. The learned potential PET-MAD chose each cell's endings and arrangement. Our DFT code then relaxed all but the semiconductor's middle in r²SCAN (PAW, 480 eV). A barrier joins r²SCAN's Fermi level to the bulk's HSE06 band edges through the electrostatic potential in that middle, with spin–orbit coupling in the valence edge. It and the interface energy are means of the cell's two interfaces. The interface energy is against the bulk semiconductor and the strained contact, whose strain energy is the learned potential's, at the chemical potentials given, which are in the middle of any range that is left free, and against the pure element for any added atoms. That with no reservoir has each cell at the potentials that favour it least, of those that the two crystals allow. A relaxation has settled once its forces are under 0.12 eV/Å and the next step promises under 0.03 eV, or once they are under 0.35 eV/Å and two steps have gained under 0.03 eV.", "check_against_measurements": {"summary": "This method failed its comparison with measurements on such contacts. Against published barriers of 12 compound contacts on Si and Ge, half of them sputtered nitrides and most with one reading, it was 0.30 eV off (root mean square). The difference between two contacts was 0.36 eV off, which is worse than the 0.26 eV of predicting none, and had the right sign in only 7 of 18 pairs that differ by 0.2 eV or more. Three of the nitrides, including the worst miss, had an amorphous layer at the interface, which the calculation lacks, but it fails without them too. SiGe and interface energies are unchecked. So these values are this method's, and aren't known to be a real contact's.", "properties": {}}, "notes": ["every interface is clean and at 0 K; the search lets the outer 3 to 4 Å of each crystal mix, which for a reactive metal can take up most or all of the contact, as that may be only 11 Å thick", "the search is short and can miss the lowest arrangement, and the barriers have no image lowering or band bending", "the k-mesh is shifted to leave out the zone's centre, so states at a band's very edge aren't sampled; a negative barrier means that the Fermi level lies in the band, and its size is rough", "VASP supplied the band edges' small steps from the k-mesh to the true extrema, and the spin–orbit shift", "SiGe is an ordered crystal, which stands for the alloy with equal parts"], "caution": "Some of these results are doubtful; see the notes after them.", "electron_barrier_eV": 0.49, "hole_barrier_eV": 0.54, "hse06_band_gap_eV": 1.03, "interface_energy_J_per_m2": -0.31, "interface_energy_with_no_reservoir_J_per_m2": 0.23, "values_are": "means over the cells", "cells_without_a_result": 0, "barrier_standard_error_eV": 0.14, "barrier_standard_error_is": "from the 0.14 eV by which such a contact's cells usually scatter", "chemical_potentials_against_the_elements_eV": {"Si": 0.01, "Ge": 0.01, "Sc": -1.24, "Ir": -0.61}, "cells": [{"contact_face": "(311)", "contact_strains_percent": [6.6, -3.6], "area_angstrom2": 46.1, "formula": "Ge24Ir23Sc14Si26", "electron_barrier_eV": 0.49, "hole_barrier_eV": 0.54, "interface_energy_J_per_m2": -0.31, "depth_of_the_deepest_atom_whose_bonding_differs_from_the_bulks_angstrom": 5.6, "k_mesh": [6, 4, 1], "largest_force_eV_per_angstrom": 0.097, "relaxation_settled": true, "thickest_mixed_layer_angstrom": 2.9, "contact_atoms": 37, "contact_atoms_over_3.6_angstrom_from_the_semiconductors": 16, "structure_from_the_learned_potential": {"lattice_angstrom": [[3.921, 3.921, 0.0], [-7.841, 3.921, 0.0], [3.93, -1.329, 35.602]], "species": ["Sc", "Ir", "Ir", "Ir", "Sc", "Si", "Sc", "Ir", "Sc", "Ir", "Ir", "Si", "Sc", "Si", "Ge", "Ge", "Ge", "Si", "Si", "Si", "Ge", "Ge", "Ge", "Si", "Si", "Si", "Ge", "Ge", "Ge", "Si", "Si", "Si", "Ge", "Ge", "Ge", "Si", "Si", "Si", "Ge", "Ge", "Ge", "Si", "Si", "Si", "Ge", "Ge", "Ge", "Si", "Si", "Si", "Ge", "Ge", "Ge", "Si", "Si", "Si", "Ir", "Sc", "Ge", "Ge", "Ge", "Si", "Si", "Ir", "Ir", "Ir", "Sc", "Sc", "Ir", "Sc", "Ir", "Ir", "Ir", "Sc", "Ir", "Sc", "Ir", "Ir", "Ir", "Sc", "Ir", "Sc", "Ir", "Ir", "Ir", "Sc", "Ir"], "cartesian_positions_angstrom": [[-4.353, 6.182, -15.394], [-1.574, 5.393, -15.091], [0.464, 1.063, -14.966], [-3.474, 3.311, -15.03], [1.325, 4.467, -15.011], [-5.669, 3.613, -13.867], [-0.969, 2.808, -13.324], [2.019, 2.006, -12.918], [-3.133, 5.004, -12.868], [-0.133, 5.796, -12.733], [-0.105, 0.216, -12.367], [1.494, 4.213, -12.268], [-5.685, 3.785, -10.961], [-0.922, 4.497, -10.926], [-3.037, 3.106, -10.82], [-4.13, 6.153, -10.595], [0.055, 2.059, -10.549], [-2.014, 5.695, -9.113], [-1.869, 2.003, -9.034], [1.938, 1.994, -9.022], [-5.821, 3.859, -7.711], [1.911, 3.952, -7.649], [-1.975, 3.879, -7.56], [-3.937, 3.914, -6.227], [0.014, -0.006, -6.302], [-0.008, 3.933, -6.217], [-3.921, 5.881, -4.852], [0.0, 1.96, -4.852], [-3.921, 1.96, -4.852], [-1.96, 1.96, -3.465], [-1.96, 5.881, -3.465], [1.96, 1.96, -3.465], [-1.96, 3.921, -2.079], [-5.881, 3.921, -2.079], [1.96, 3.921, -2.079], [0.0, 0.0, -0.693], [0.0, 3.921, -0.693], [-3.921, 3.921, -0.693], [0.0, 1.96, 0.693], [-3.921, 1.96, 0.693], [-3.921, 5.881, 0.693], [-1.96, 5.881, 2.079], [1.96, 1.96, 2.079], [-1.96, 1.96, 2.079], [-5.881, 3.921, 3.465], [1.96, 3.921, 3.465], [-1.96, 3.921, 3.465], [0.0, 3.921, 4.852], [-3.921, 3.921, 4.852], [0.0, 0.0, 4.852], [-3.831, 1.967, 6.216], [-3.962, 5.871, 6.244], [-0.094, 1.945, 6.259], [-5.854, 2.865, 7.218], [-5.979, 5.194, 7.525], [-1.938, 2.055, 7.865], [-0.297, 6.122, 8.828], [-3.763, 5.814, 9.238], [2.867, 4.639, 9.707], [-1.144, 3.906, 9.2], [-5.851, 3.931, 9.771], [-3.12, 3.299, 10.65], [1.65, 2.681, 11.011], [1.142, 4.904, 11.676], [-4.626, 5.034, 11.681], [-0.639, 2.647, 11.346], [-1.554, 5.6, 11.656], [-3.662, 7.885, 12.239], [-2.762, 3.433, 12.97], [1.706, 2.585, 13.832], [-1.385, 1.529, 13.86], [-5.213, 3.507, 13.918], [-3.453, 5.668, 14.044], [-0.466, 4.746, 14.321], [-3.408, 8.171, 15.122], [-2.905, 3.314, 15.872], [-0.216, 2.55, 16.128], [-2.157, 6.221, 16.188], [1.938, 4.332, 16.109], [-5.08, 5.468, 16.55], [-0.204, 4.992, 17.284], [-3.68, 7.991, 17.938], [-4.788, 3.262, 18.384], [1.109, 3.051, 18.334], [-2.671, 5.03, 18.415], [-1.835, 2.343, 18.659], [-4.877, 5.641, 19.577]]}, "structure_relaxed_in_r2scan": {"lattice_angstrom": [[3.921, 3.921, 0.0], [-7.841, 3.921, 0.0], [3.991, -1.287, 35.606]], "species": ["Sc", "Ir", "Ir", "Ir", "Sc", "Si", "Sc", "Ir", "Sc", "Ir", "Ir", "Si", "Sc", "Si", "Ge", "Ge", "Ge", "Si", "Si", "Si", "Ge", "Ge", "Ge", "Si", "Si", "Si", "Ge", "Ge", "Ge", "Si", "Si", "Si", "Ge", "Ge", "Ge", "Si", "Si", "Si", "Ge", "Ge", "Ge", "Si", "Si", "Si", "Ge", "Ge", "Ge", "Si", "Si", "Si", "Ge", "Ge", "Ge", "Si", "Si", "Si", "Ir", "Sc", "Ge", "Ge", "Ge", "Si", "Si", "Ir", "Ir", "Ir", "Sc", "Sc", "Ir", "Sc", "Ir", "Ir", "Ir", "Sc", "Ir", "Sc", "Ir", "Ir", "Ir", "Sc", "Ir", "Sc", "Ir", "Ir", "Ir", "Sc", "Ir"], "cartesian_positions_angstrom": [[-4.381, 6.13, -15.397], [-1.595, 5.382, -15.07], [0.429, 1.003, -14.98], [-3.462, 3.308, -15.019], [1.277, 4.453, -15.02], [-5.693, 3.572, -13.811], [-0.925, 2.764, -13.303], [2.049, 1.952, -12.929], [-3.154, 4.953, -12.836], [-0.105, 5.761, -12.719], [-0.096, 0.192, -12.326], [1.519, 4.169, -12.322], [-5.655, 3.792, -10.932], [-0.911, 4.484, -10.923], [-3.059, 3.044, -10.768], [-4.082, 6.176, -10.558], [0.058, 2.027, -10.527], [-1.961, 5.706, -9.098], [-1.83, 1.987, -9.008], [1.962, 2.02, -9.012], [-5.824, 3.875, -7.708], [1.914, 3.954, -7.622], [-1.971, 3.878, -7.551], [-3.936, 3.914, -6.224], [0.015, -0.005, -6.292], [-0.008, 3.936, -6.207], [-3.921, 5.881, -4.852], [0.0, 1.96, -4.852], [-3.921, 1.96, -4.852], [-1.96, 1.96, -3.465], [-1.96, 5.881, -3.465], [1.96, 1.96, -3.465], [-1.96, 3.921, -2.079], [-5.881, 3.921, -2.079], [1.96, 3.921, -2.079], [0.0, 0.0, -0.693], [0.0, 3.921, -0.693], [-3.921, 3.921, -0.693], [0.0, 1.96, 0.693], [-3.921, 1.96, 0.693], [-3.921, 5.881, 0.693], [-1.96, 5.881, 2.079], [1.96, 1.96, 2.079], [-1.96, 1.96, 2.079], [-5.881, 3.921, 3.465], [1.96, 3.921, 3.465], [-1.96, 3.921, 3.465], [0.0, 3.921, 4.852], [-3.921, 3.921, 4.852], [0.0, 0.0, 4.852], [-3.866, 1.972, 6.213], [-3.978, 5.863, 6.24], [-0.122, 1.952, 6.256], [-5.888, 2.849, 7.22], [-6.017, 5.172, 7.516], [-1.92, 2.072, 7.896], [-0.273, 6.143, 8.793], [-3.839, 5.825, 9.207], [2.853, 4.624, 9.713], [-1.027, 3.907, 9.22], [-5.864, 3.908, 9.75], [-3.092, 3.279, 10.636], [1.68, 2.698, 10.957], [1.173, 4.852, 11.782], [-4.623, 5.024, 11.68], [-0.63, 2.633, 11.331], [-1.506, 5.561, 11.632], [-3.614, 7.904, 12.23], [-2.763, 3.441, 12.949], [1.725, 2.615, 13.772], [-1.309, 1.638, 13.922], [-5.185, 3.502, 13.933], [-3.402, 5.69, 14.015], [-0.446, 4.741, 14.32], [-3.37, 8.182, 15.118], [-2.884, 3.32, 15.884], [-0.18, 2.529, 16.195], [-2.151, 6.205, 16.195], [1.943, 4.329, 16.079], [-5.043, 5.508, 16.517], [-0.179, 5.002, 17.273], [-3.621, 8.018, 17.919], [-4.736, 3.28, 18.366], [1.183, 3.093, 18.343], [-2.648, 5.056, 18.433], [-1.794, 2.321, 18.685], [-4.832, 5.664, 19.603]]}}], "notes_on_the_results": {"notes": ["in its cell the two crystals have mixed, so the interface isn't abrupt: the barrier there is that of the mixed layer found, and not of the contact's own crystal and face, and the interface energy includes the heat of that reaction, as far as this thin cell and short search let it go", "the search could add or remove atoms at the chemical potentials given, as if from a reservoir, and the interface energy includes what that gained; had the two crystals been their only source, with pure elements left over, the same cells would give 0.23 J/m², or less if those elements reacted in turn"]}, "run_times": ["structure search with the learned potential PET-MAD, 3 runs (87 to 162 atoms): 312 to 869 s each on 16 vCPUs (AMD EPYC, Intel Xeon).", "r²SCAN relaxation in our DFT code (87 atoms): 264 s on 16 vCPUs (Intel Xeon).", "r²SCAN single point in our DFT code (87 atoms): 299 s on 16 vCPUs (AMD EPYC)."]}